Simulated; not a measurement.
{"material": "Ag₃Sn with Pd on 5 of 18 Ag sites and Al on 2 of 6 Sn sites", "family": "alloyed compounds of solder joints and wire bonds", "design": {"compound": "Ag3Sn", "pad_additive": "Pd", "pad_percent": 30, "solder_additive": "Al", "solder_percent": 30}, "formula": "Ag13Pd5Sn4Al2", "started_from": "a measured structure of the plain compound (Fairhurst and Cohen, Acta Crystallographica B, 1972; Crystallography Open Database 9011118)", "space_group_of_that_start": "Pmmn", "method": "r²SCAN, at 0 K, with the cell and atoms relaxed and without spin–orbit coupling", "check_against_measurements": {"summary": "For plain compounds the change of volume passed its check against diffraction, where differences between two missed by 1.6 percentage points (root mean square, 106 crystals), or 2.1 for those of Fe and Co (19). So did an additive's effect on it in alloys without Fe or Co, missing by 0.8 in 10 series. The heat was compared with calorimetry on 52 crystals, and on 11 additions, whose effects it missed by 3.7 kJ for each mole of atoms, against a bar of 2.5, and the energy above rivals is unchecked.", "properties": {"change of volume": {"bar": "missed, with an error in an additive's effect of 1.01 percentage points in alloys with Fe or Co, the only ones that missed, against a bar of 1 and 1.7 for predicting no change", "least_change_taken_as_resolved": "2.2 percentage points"}, "heat of reaction": {"bar": "missed, with an error in a change of 11 kJ for each mole of atoms, against a bar of 8 and 27 for predicting no change", "least_change_taken_as_resolved": "11.1 kJ/mol of atoms"}}}, "warnings": "The compound is in the lowest of the ordered structures that were tried, which isn't always the one that is known, and it may form only when hot or under pressure. Most measured compounds of Cu, Ni, Fe and Co give out more heat than is calculated, so a positive heat needn't mean that one doesn't form. The rivals are the elements and a list of binary compounds, calculated in the same way, with no solid solutions or ternary compounds. Phonons aren't tested.", "volume_change_on_forming_from_the_solid_elements_percent": -5.63, "heat_of_formation_kJ_per_mole_of_atoms": -19.93, "energy_above_its_rivals_kJ_per_mole_of_atoms": 9.38, "rivals_lowest_mixture_by_shares_of_the_atoms": {"Ag": 0.542, "PdAl": 0.167, "PdSn": 0.167, "PdSn2": 0.125}, "largest_move_of_an_atom_on_relaxing_angstrom": 0.64, "largest_strain_of_the_cells_shape_percent": 8.1, "passes_the_test_of_stability": false, "test_of_stability": "On relaxing, no atom moves by over 0.6 Å and the cell's shape strains by at most 12%. The crystal also lies at most 5 kJ for each mole of atoms above its rivals, or, if the compound without additives already lies above its own rivals, at most 5 kJ more than that.", "volume_cubic_angstrom_per_atom": 17.358, "density_g_per_cm3": 9.818, "structure_before_relaxing": {"cell_angstrom": [[6.9171, 0.0, 0.0], [3.1786, 6.7939, 0.0], [0.56, 1.5465, 8.9115]], "symbols": ["Ag", "Ag", "Ag", "Pd", "Ag", "Ag", "Sn", "Sn", "Ag", "Ag", "Ag", "Pd", "Ag", "Pd", "Al", "Sn", "Ag", "Ag", "Pd", "Ag", "Pd", "Ag", "Sn", "Al"], "fractional_positions": [[0.88513, 0.05743, 0.94257], [0.11487, 0.44257, 0.05743], [0.30793, 0.72103, 0.02897], [0.35873, 0.44563, 0.30437], [0.4746, 0.3877, 0.8623], [0.5254, 0.1123, 0.1377], [0.72087, 0.38957, 0.11043], [0.27913, 0.11043, 0.88957], [0.5518, 0.7241, 0.2759], [0.78153, 0.10923, 0.39077], [0.9746, 0.3877, 0.3623], [0.0254, 0.1123, 0.6377], [0.14127, 0.05437, 0.19563], [0.19207, 0.77897, 0.47103], [0.38753, 0.05623, 0.44377], [0.9458, 0.7771, 0.2229], [0.21847, 0.39077, 0.60923], [0.4482, 0.7759, 0.7241], [0.64127, 0.05437, 0.69563], [0.69207, 0.77897, 0.97103], [0.80793, 0.72103, 0.52897], [0.85873, 0.44563, 0.80437], [0.0542, 0.7229, 0.7771], [0.61247, 0.44377, 0.55623]]}, "structure_after_relaxing": {"cell_angstrom": [[6.7031, 0.151, -0.2104], [3.228, 7.1789, 0.2863], [0.302, 2.1192, 8.8515]], "symbols": ["Ag", "Ag", "Ag", "Pd", "Ag", "Ag", "Sn", "Sn", "Ag", "Ag", "Ag", "Pd", "Ag", "Pd", "Al", "Sn", "Ag", "Ag", "Pd", "Ag", "Pd", "Ag", "Sn", "Al"], "fractional_positions": [[0.83563, 0.09482, 0.93707], [0.16567, 0.40727, 0.0591], [0.23516, 0.74683, -0.00037], [0.40543, 0.37609, 0.3335], [0.43273, 0.45046, 0.81004], [0.56436, 0.04774, 0.19018], [0.67015, 0.39567, 0.09557], [0.31479, 0.10741, 0.8969], [0.52501, 0.69152, 0.2536], [0.8296, 0.07058, 0.41606], [0.96466, 0.37488, 0.34145], [0.03986, 0.1263, 0.6544], [0.1347, 0.05443, 0.19632], [0.27824, 0.76095, 0.50122], [0.36597, 0.0615, 0.46569], [1.02007, 0.73037, 0.27743], [0.16928, 0.43209, 0.58329], [0.47709, 0.80117, 0.7497], [0.59062, 0.1194, 0.66954], [0.76213, 0.75573, 1.00068], [0.72618, 0.73505, 0.49889], [0.86789, 0.44916, 0.80241], [-0.01698, 0.78378, 0.71987], [0.64178, 0.42676, 0.54748]]}, "additives_sites": "One ordered arrangement, the lowest that the learned potential PET-MAD found on relaxing candidates. It also gave the starting volume.", "run_times": ["search of arrangements with the learned potential PET-MAD (24 atoms): 81 s on 16 vCPUs (AMD EPYC).", "r²SCAN relaxation of the cell (24 atoms): 2,252 s on 16 vCPUs (Intel Xeon).", "r²SCAN relaxation of the cell (24 atoms): 1,340 s on 60 vCPUs (Intel Xeon).", "r²SCAN bands in the DFT code (24 atoms): 143 s on 60 vCPUs (Intel Xeon)."]}